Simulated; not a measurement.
{"step": "Si3H8* + F* → SiH3SiH2SiH2* + HF*", "face": "CsCl-type RuSi(110)", "about": "Part of a network of reactions for the thermal atomic layer deposition of RuSi on itself. The slab was cut from the crystal at rev-vdW-DF2's lattice (a = 2.931 Å), and is 6.3 Å thick, with its lowest 50% of atoms held and Ru and Si outermost. In rev-vdW-DF2 it had the lowest surface energy of 8 endings of 5 low-index faces that aren't polar, each in its smallest cell, at chemical potentials midway between those of the film's equilibria with its two neighbouring solids. In rev-vdW-DF2's tests of this slab with Cl, CO and an adatom, a finer k-mesh than the energies' moved an energy of adsorption by up to 0.03 eV (1.5%), a wider cell (where the site was the same) by 0.02 eV (1.1%), and more held layers by 0.04 eV (2.2%), where the percentages are of those energies' mean size. The film is taken to be this form of the crystal, though it may grow in another, or be amorphous.", "method": "Plane-wave PAW DFT in our DFT code. rev-vdW-DF2 made the structures and vibrations, from starts that learned potentials proposed, and r²SCAN+rVV10, optB88-vdW and RPBE are single points on those structures. optB88-vdW is close kin to rev-vdW-DF2, so their agreement shows little, and RPBE has no dispersion, so it binds large fragments too weakly. A star marks what is adsorbed. Each fragment is alone in its cell on a clean face, where a film that grows is crowded and rough. Energies are electronic, with no zero-point energy unless they say so. The slab is Ru32Si32, with its lowest 32 atoms held, in a cell of 0.97 nm² by 25 Å, with a dipole correction. Its k-mesh is 2×2 shifted for structures and 3×3 for energies, which are extrapolated from a Gaussian smearing of 0.2 eV. Each energy had a search for lower electronic states. rev-vdW-DF2's also tested for a magnet, and the other methods have spin only where it found one. Wavenumbers are with the slab held still, so by the reduced mass the stretch of a bond to one of its atoms is too low, by up to about half where that atom is much the lighter. Reactants and products are each at their lowest found, and apart, from runs that aren't among those timed here. For a metal complex that any cycle doses, a whole silane, H2, O2, O3 and N2O, that is only among the forms in which it lands from the gas. Atoms count as bonded within 1.22 times the sum of their covalent radii plus 0.1 Å, and hollows of different stacking aren't told apart.", "search": "The learned potential PET-MAD began 18 scans and 40 guesses with the bonds half made, and refined the lowest, which it also tried at 24 other places. Another learned potential climbed from 32 copies of the lowest tops. A second search began from a low pose of Si3H8* that DFT had relaxed. DFT tried 4 of the lowest paths, and a lower one may exist. Moves between sites and conformers are taken to be faster than the step. One calculator jumped between all these structures, which is the likely cause of any warning on its trajectory's energy.", "known_errors": ["Against 15 barriers of small molecules on Ru, Rh, Ir and NiAl, derived from measurements (three are those of functionals that match molecular beams, one of them RPBE), the mean absolute error was 0.41 eV (46% of the mean size) in rev-vdW-DF2, 0.50 (55%) in r²SCAN+rVV10, 0.35 (39%) in optB88-vdW and 0.16 (18%) in RPBE. On average rev-vdW-DF2 put the 7 from the gas 0.56 eV (77%) too low, the 5 splittings on the surface 0.29 eV (31%) too low and the 3 recombinations 0.28 eV (22%) too high. In rev-vdW-DF2, 29 differences between them of over 0.2 eV (0.87 on average) were 58% off, and 86% had the right sign. So rev-vdW-DF2 missed our pass mark (0.2 eV and 25%, with differences under 50% off and 85% right in sign). RPBE met it. Trends between faces are barely tested. No measured case had a halogen, a precursor or a large ligand, or was on Mo or a silicide.", "A random 162 steps were searched again on PET-MAD alone, about three times as hard and from another seed. In rev-vdW-DF2 its top was over 0.1 eV lower (about 14% of a typical barrier) in 24, and that much higher in 11. Only 10 of the lower ones were converged saddles that lead to the products, and those were at most 0.5 eV lower.", "As a test of the program alone, VASP made r²SCAN+rVV10 single points on the same structures for 1099 steps of smaller fragments without spin. Its barriers differed from our DFT code's by a mean 0.004 eV (0.6% of their mean size), and by at most 0.03."], "outcome": "The top is a saddle that was converged on DFT's forces, with a negative curvature along its mode. DFT relaxations from its two sides gave the structures before and after it. Those could stop at 0.05 eV/Å, so either may be a shelf and no true minimum.", "top_above_the_reactants_eV": {"rev-vdW-DF2": 1.33, "r²SCAN+rVV10": 1.49, "optB88-vdW": 1.46, "RPBE": 1.39, "range": "0.16 eV, 11% of their mean size (0.16 eV without RPBE)"}, "rates": {"about": "By transition-state theory, at kT/h over the highest in free energy of the top and the two sides, with no tunnelling, diffusion or count of equivalent paths. Where two fragments meet, a constant is per site, and is to be multiplied by both coverages. The adsorbate's atoms vibrate harmonically on a rigid slab, with imaginary modes and those under 50 cm⁻¹ raised to that, which understates the entropy of what is loosely bound.", "°C": [200, 300, 400], "forward": {"rev-vdW-DF2_zero_point_change_to_the_top_eV": -0.08, "rev-vdW-DF2_prefactor_over_the_top_at_300_°C_per_s": "4.2e+12", "log10_rate_constant_per_s": {"rev-vdW-DF2": [-0.8, 1.6, 3.3], "r²SCAN+rVV10": [-2.5, 0.2, 2.1], "optB88-vdW": [-2.2, 0.5, 2.3], "RPBE": [-1.4, 1.1, 2.8], "range": [1.7, 1.4, 1.2], "range_without_RPBE": [1.7, 1.4, 1.2]}}, "backward": {"rev-vdW-DF2_zero_point_change_to_the_top_eV": -0.07, "rev-vdW-DF2_prefactor_over_the_top_at_300_°C_per_s": "5.0e+10", "log10_rate_constant_per_s": {"rev-vdW-DF2": [8.1, 8.5, 8.7], "r²SCAN+rVV10": [7.6, 8.1, 8.4], "optB88-vdW": [8.3, 8.6, 8.9], "RPBE": [5.4, 6.3, 6.9], "range": [2.9, 2.3, 2.0], "range_without_RPBE": [0.7, 0.5, 0.5]}}}, "in_rev-vdW-DF2": {"apart": {"Si3H8*": "Si to 2 Ru (×3); H to 1 Ru (×2)", "F*": "F to 1 Si", "HF*": "no bond to the slab", "SiH3SiH2SiH2*": "Si to 2 Ru (×3); H to 1 Ru"}, "along_the_path": {"before": {"eV_against_the_top_on_the_structures_mesh": -1.48, "parting_Si8–H9_Å": 1.7, "forming_H9–F12_Å": 2.7, "bonded": "Si to 2 Ru (×2); H to 1 Ru (×2); Si to 2 Ru and 1 Si; F to 1 Si"}, "top": {"eV_against_the_top_on_the_structures_mesh": 0.0, "parting_Si8–H9_Å": 2.16, "forming_H9–F12_Å": 1.13, "bonded": "Si to 2 Ru (×2); H to 1 Ru; Si to 2 Ru and 1 Si; F to 1 Si"}, "after": {"eV_against_the_top_on_the_structures_mesh": -0.38, "parting_Si8–H9_Å": 2.75, "forming_H9–F12_Å": 0.94, "bonded": "Si to 2 Ru (×2); H to 1 Ru; Si to 2 Ru and 1 Si"}}, "at_the_top": {"bonds_to_the_slab_Å": {"Si1–Ru(s)": [2.41, 2.61], "H4–Ru(s)": [1.73], "Si5–Ru(s)": [2.42, 2.48], "Si8–Ru(s)": [2.47, 2.48], "Si8–Si(s)": [2.9], "F12–Si(s)": [1.99]}, "own_bonds_Å": {"Si1–H2": 1.5, "Si1–H3": 1.5, "Si1–H4": 1.69, "Si1–Si5": 2.88, "Si5–H6": 1.5, "Si5–H7": 1.5, "Si5–Si8": 2.88, "Si8–H10": 1.5, "Si8–H11": 1.5}, "bader_charge_e": 0.32, "bader_charges_e": {"Si1": 1.89, "Si5": 1.57, "Si8": 1.49, "F12": -0.76}, "work_function_eV": {"clean": 5.14, "with_it": 5.24}, "d_band_centre_of_the_bonded_atoms_when_clean_eV": -1.33, "largest_move_of_a_slab_atom_Å": 0.34, "wavenumbers_cm-1": "624i 79 98 104 139 173 199 237 261 302 304 322 396 489 509 517 520 556 571 615 634 646 681 768 927 939 956 1094 1240 1560 2084 2089 2096 2100 2113 2122"}}, "notes_on_the_results": {"doubts": ["The minimum just before the top, with the reactants side by side, lies 0.21 eV below them apart, so the barrier from there is that much higher."]}, "run_times": ["a search for a fragment's poses with the learned potential PET-MAD (75 atoms): 944 s on 16 vCPUs (AMD EPYC).", "a search for a step's saddles with the learned potential PET-MAD, 2 runs (76 atoms): 919 to 1,665 s each on 16 vCPUs (Intel Xeon).", "rev-vdW-DF2 search for a saddle and its ends in our DFT code, with the learned potential PET-MAD choosing the steps, 3 runs (76 atoms): 342 to 1,439 s each on 16 vCPUs (AMD EPYC, Intel Xeon).", "rev-vdW-DF2 relaxation of a slab in our DFT code (64 atoms): 22 s on 16 vCPUs (AMD EPYC).", "rev-vdW-DF2 single point on a slab in our DFT code, with a search for lower electronic states, 3 runs (64 to 76 atoms): 13 to 188 s each on 16 vCPUs (AMD EPYC).", "r²SCAN+rVV10 single point on a slab in our DFT code, with a search for lower electronic states, 2 runs (64 to 76 atoms): 79 to 193 s each on 16 vCPUs (AMD EPYC, Intel Xeon).", "optB88-vdW single point on a slab in our DFT code, with a search for lower electronic states, 2 runs (64 to 76 atoms): 22 to 35 s each on 16 vCPUs (AMD EPYC).", "RPBE single point on a slab in our DFT code, with a search for lower electronic states, 2 runs (64 to 76 atoms): 19 to 26 s each on 16 vCPUs (AMD EPYC).", "searches for saddles and their ends with a learned potential, and not DFT (76 atoms): 15 s on one shared H100.", "rev-vdW-DF2 force constants of an adsorbate by finite differences in our DFT code, 2 runs (76 atoms): 422 to 719 s each on 16 vCPUs (Intel Xeon)."]}